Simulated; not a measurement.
{"formula": "FeNiPt", "space_group": "Cm", "property": "relaxed structure and formation energy", "method": {"name": "r²SCAN", "program": "dft", "known_error": "On magnetic metals in our tests, it missed measured formation enthalpies by 0.08 eV per atom and volumes by 2% on average. Its competing phases and elements may have used any of our builds. Put on one zero, their energies agreed within 0.13 meV per atom in nine of ten, but about one magnetic run in fifty ended in another state."}, "notes": ["A learned potential took the relaxation's first steps, and DFT finished it. No distortion of lower symmetry was looked for, except any that an order of spins or orbitals brings, so the crystal may be unstable against one.", "The values with spin–orbit coupling rest on a further run, with no atom moved and the spins started along c. All the others leave it out.", "The hull is built from a list of measured and predicted phases of these elements, in the same method. Most of those were relaxed by a learned potential and then loosely by DFT, which in a few left the potential's cell as it was.", "In our tests the cohesive energies of 22 transition metals missed by 0.4 eV per atom on average, and a compound carries its elements' errors in proportion.", "The states at the Fermi level are averaged over about 0.1 eV.", "A label such as Fe1 counts that element's sites, in the structure's order.", "The formation energy is relative to ferromagnetic bcc Fe, ferromagnetic fcc Ni and fcc Pt.", "Our list of phases has no other structure of this formula, so none was compared.", "r²SCAN puts the magnetic metals Cr, Fe and Co too low in energy beside many of their compounds, so one that has been made can seem unstable, most of all where that element is among its competing phases. In our tests, the formation energies of CoSb, Co₂P, Zr₂Co, HfCo₂, FeGe, FeSi and Cr₃Si lay about 0.1 to 0.2 eV per atom above measured ones, but those of Pt's alloys with Cr or Fe (CrPt₃, FePt, FePt₃ and Fe₃Pt) lay about as far below.", "r²SCAN can give a metal moments that are too large, or that the real one lacks, and can choose the wrong order."], "values": {"formation_energy_eV_per_atom": -0.21, "energy_above_hull_meV_per_atom": 65, "cohesive_energy_eV_per_atom": 5.21, "band_gap_eV": 0.0, "states_at_fermi_level_per_eV_per_atom": 0.7, "unenhanced_sommerfeld_coefficient_mJ_per_K2_per_mol_of_atoms": 1.64, "density_g_per_cm3": 13.35, "volume_Å3_per_atom": 12.84, "magnetic_order": "ferromagnetic", "kind_of_order_is_decided_in_this_method": true, "net_moment_μB_per_formula_unit": 4.29, "formation_energy_with_spin_orbit_eV_per_atom": -0.203, "band_gap_with_spin_orbit_eV": 0.0, "states_at_fermi_level_with_spin_orbit_per_eV_per_atom": 0.69, "dimensions_of_bonding": 3, "is_polar": true, "nearest_neighbours_Å": {"Fe–Pt": 2.56, "Fe–Ni": 2.58, "Ni–Pt": 2.58}, "neighbours": {"Fe1": "5 Pt at 2.56 to 2.66 Å, 3 Fe (1 at 2.56 and 2 at 2.71 Å) and 4 Ni (2 at 2.61 and 2 at 2.62 Å) [cuboctahedron]", "Fe2": "4 Pt (2 at 2.56 and 2 at 2.61 Å), 3 Fe (1 at 2.56 and 2 at 2.71 Å) and 5 Ni (1 at 2.58, 3 at 2.60 and 1 at 2.67 Å) [cuboctahedron]", "Ni1": "4 Fe (1 at 2.58, 2 at 2.61 and 1 at 2.67 Å), 6 Pt at 2.62 to 2.68 Å and 2 Ni at 2.68 Å [cuboctahedron]", "Ni2": "5 Pt at 2.58 to 2.67 Å, 5 Fe (3 at 2.60 and 2 at 2.62 Å) and 2 Ni at 2.68 Å [cuboctahedron]", "Pt1": "5 Fe (1 at 2.56, 2 at 2.61 and 2 at 2.62 Å), 5 Ni at 2.58 to 2.67 Å and 2 Pt at 2.75 Å [cuboctahedron]", "Pt2": "4 Fe (2 at 2.56, 1 at 2.60 and 1 at 2.66 Å), 6 Ni at 2.59 to 2.68 Å and 2 Pt at 2.75 Å [cuboctahedron]"}, "lowest_mixture_of_other_formulas": [{"formula": "FeNi2Pt", "space_group": "P4/mmm", "share_of_atoms": 0.667, "formation_energy_eV_per_atom": -0.242, "structure_is_from": "Alexandria"}, {"formula": "FePt", "space_group": "P4/mmm", "share_of_atoms": 0.333, "formation_energy_eV_per_atom": -0.341, "structure_is_from": "the Materials Project"}], "energy_above_that_mixture_meV_per_atom": 65}, "structure": {"cell": {"a": 8.249, "b": 3.75, "c": 5.249, "beta": 108.45}, "sites": [["Fe", "2a", 0, 0, 0], ["Fe", "2a", 0.3275, 0, 0.1832], ["Ni", "2a", 0.3334, 0, 0.6769], ["Ni", "2a", 0.6597, 0, 0.335], ["Pt", "2a", 0.6724, 0, 0.8501], ["Pt", "2a", 0.9905, 0, 0.4896]], "relaxed_in": "r²SCAN", "before_relaxation": {"source": "a calculated one from the Alexandria database", "space_group": "Cm", "cell": {"a": 8.293, "b": 3.757, "c": 5.287, "beta": 107.93}, "sites": [["Fe", "2a", 0, 0, 0], ["Fe", "2a", 0.3291, 0, 0.1805], ["Ni", "2a", 0.3335, 0, 0.675], ["Ni", "2a", 0.6609, 0, 0.3319], ["Pt", "2a", 0.6726, 0, 0.8497], ["Pt", "2a", 0.9923, 0, 0.4894]]}}, "run_times": {"relaxation_and_ground_state": ["The learned potential PET-OMat, first guess at the structure, which DFT may not use (6 atoms): 7 s on 4 vCPUs (AMD EPYC).", "r²SCAN single point, 5 runs (6 atoms): from 9 s (576 k-points, light settings) to 22 s (576 k-points, spin-polarised, light settings) on 4 vCPUs, summing to 81 s.", "r²SCAN single point, 13 runs (spin-polarised): from 12 s (12 atoms, 288 k-points, light settings) to 61 s (6 atoms, 1,280 k-points) on 16 vCPUs, summing to 6.0 min.", "r²SCAN relaxation, 3 runs (spin-polarised): from 20 s (6 atoms, 480 k-points, 6 steps) to 56 s (12 atoms, 240 k-points, 6 steps) on 16 vCPUs (Intel Xeon), summing to 1.9 min.", "r²SCAN single point with band energies, 2 runs (6 atoms, 1,280 k-points, spin-polarised): 24 s (bands at 380 k-points) and 51 s (bands at 381 k-points) on 16 vCPUs.", "r²SCAN single point with density of states (6 atoms, 288 k-points, 2,304-point k-mesh for the density of states, spin-polarised): 54 s on 16 vCPUs (AMD EPYC).", "r²SCAN+SOC single point with density of states (6 atoms, 288 k-points, 2,304-point k-mesh for the density of states): 58 s on 16 vCPUs (AMD EPYC).", "Together these used 3.0 vCPU-hours."]}}